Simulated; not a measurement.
{"formula": "K2BaMnV2O8", "space_group": "P-3m1", "property": "core-level shift in X-ray photoemission", "of": {"line": "O 1s", "reference": "IrO₂, in space group 136"}, "method": {"name": "r²SCAN without a U or spin–orbit coupling, with a core electron taken out of one atom in a supercell of 84 atoms, and the valence electrons relaxed (ΔSCF). Our own script subtracts the reference crystal's result", "program": "VASP 6.6.1, with our DFT code and pydefect 0.10.1 for a charged supercell's images", "known_error": "Our only tests on magnets were ten lines of Fe, Co, Ni, NiO, Co₃Sn₂S₂, CuBi₂O₄ and VN (to which r²SCAN gives moments), of which divalent Cu's lay 1.5 eV below the measured one, and the others from 0.7 below to 0.4 above, while in ionic oxides without moments most lines were about 1 eV too high."}, "notes": ["The spins were started in the crystal's ferromagnetic order, but without its U. The reference, IrO₂, is calculated with no moments allowed, so any shift includes what the moments themselves do.", "The hole leaves the supercell charged. The screening part includes a correction of +0.46 eV for its periodic images, with the electrons' permittivity of 3.7 to 3.8 that our DFT code gives in PBEsol+U.", "Counted from the valence band's top, as the known error's measurements of such crystals are too, a shift tells as much of that top as of the atom's charge. Counted from the Fermi level, as most spectra are, the line would lie higher by up to that top's real distance from the conduction band. The top is r²SCAN's, whose error differs between kinds of state, so a small shift between two crystals with unlike tops may be the functional's.", "The sites of O are numbered as the structure lists them, and a value without a site is the mean over its atoms.", "A positive shift is a higher binding energy than the reference's. The initial-state part is from the level's depth in the ground state, and the screening part is positive where the hole is screened less well than in the reference. Satellites, vibrations and surfaces are left out.", "The level's depth is from the crystal's own cell, and the screening part from two runs of the supercell with the same settings, with the hole and without. There the hole's atom is a species of its own, and the others may have softer PAW files.", "The reference was calculated at its measured structure.", "The remaining notes are on the crystal's structure and ground state.", "In our tests on oxides of divalent Mn or Ni, the gap in r²SCAN with a U was mostly too narrow, by up to 1.8 eV.", "r²SCAN+U can choose the wrong magnetic order, or give one to a crystal that really has none."], "caution": "The crystal's structure or ground state is in some doubt; see the notes after the results.", "values": {"binding_energy_from_the_valence_band_top_eV": 529.32, "binding_energy_shift_eV": -0.68, "initial_state_part_eV": -2.0, "screening_part_eV": 1.32, "binding_energy_from_the_valence_band_top_by_site_eV": {"O1": 529.15, "O2": 529.37}, "binding_energy_shift_by_site_eV": {"O1": -0.85, "O2": -0.63}, "initial_state_part_by_site_eV": {"O1": -2.07, "O2": -1.98}, "screening_part_by_site_eV": {"O1": 1.22, "O2": 1.35}, "counted_from": "the valence band's top", "reference_counted_from": "the Fermi level"}, "structure": {"cell": {"a": 5.707, "c": 7.367}, "sites": [["K", "2d", "1/3", "2/3", 0.3442], ["Ba", "1a", 0, 0, 0], ["Mn", "1b", 0, 0, 0.5], ["V", "2d", "1/3", "2/3", 0.7695], ["O", "2d", "1/3", "2/3", 0.9968], ["O", "6i", 0.1697, 0.8303, 0.6877]], "relaxed_in": "r²SCAN+U (U = 1.7 eV on Mn and 1 eV on V)", "starting_structure": "a measured one from the Crystallography Open Database"}, "ground_state": {"method": "r²SCAN+U", "program": "our DFT code", "energy_above_hull_meV_per_atom": 0, "magnetic_order": "ferromagnetic", "kind_of_order_is_decided_in_this_method": false}, "notes_on_the_results": {"notes": ["The remaining notes are on the crystal's structure and ground state.", "The magnetic order is undecided, since the lowest states are too close to rank with confidence.", "The gap depends on the order: in r²SCAN+U and on the same k-points, another state, with opposed spins and no net moment, has a gap that is 0.05 eV wider."]}, "run_times": {"this_property": ["Our DFT code, PBEsol+U DFPT permittivity and Born charges with their ground state (14 atoms, 100 k-points, further k-points of its own for the field's response, spin-polarised): 22 s on 16 vCPUs (AMD EPYC).", "pydefect, image-charge correction: 2 s on 4 vCPUs (AMD EPYC).", "Its runs, timed or not, include those on its reference."]}}